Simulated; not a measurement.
{"formula": "Y2ZnInAl", "space_group": "P2_1/m", "property": "plasma frequency and Fermi velocity", "method": {"name": "r²SCAN", "program": "The DFT code and BoltzTraP2 26.3.1", "known_error": "In our tests on 28 metals, its plasma frequencies missed the measured ones by 13% in the median and were mostly too high, most of all in the magnets Fe and FeSn, at 1.7 and 2.6 times the measured."}, "notes": ["BoltzTraP2 interpolated the bands from 1744 irreducible k-points. The sums over the Fermi surface are at 300 K, without spin–orbit coupling. The plasma frequency is Drude's, unscreened. All electrons are taken to have one mean free path λ, which isn't calculated. Correlations that make electrons heavier are left out.", "These are the figures of the magnetic order that is given, and can change much with that order."], "caution": "The crystal's structure or ground state is in some doubt; see the notes after the results.", "values": {"plasma_frequency_eV": 2.68, "rms_fermi_velocity_1e5_m_per_s": 3.47, "resistivity_times_mean_free_path_1e-16_ohm_m2": 25.6, "lowest_plasma_frequency_eV": 2.13, "highest_plasma_frequency_eV": 2.94, "resistivity_times_mean_free_path_along_best_axis_1e-16_ohm_m2": 21.0, "resistivity_times_mean_free_path_along_worst_axis_1e-16_ohm_m2": 38.0, "spin_polarisation_of_current_percent": 24}, "structure": {"cell": {"a": 7.509, "b": 4.396, "c": 7.55, "beta": 109.17}, "sites": [["Y", "2e", 0.0542, 0.25, 0.2012], ["Y", "2e", 0.6306, 0.25, 0.3779], ["Zn", "2e", 0.0696, 0.25, 0.586], ["In", "2e", 0.6603, 0.25, 0.8429], ["Al", "2e", 0.2986, 0.25, 0.9199]], "relaxed_in": "r²SCAN", "starting_structure": "a calculated one from the Alexandria database"}, "ground_state": {"method": "r²SCAN", "program": "dft", "energy_above_hull_meV_per_atom": 92, "magnetic_order": "ferromagnetic", "kind_of_order_is_decided_in_this_method": false}, "notes_on_the_results": {"notes": ["The plasma frequency is 2.94 eV along b, 2.90 at 9° from a and 2.13 at 9° from the normal to the ab plane, with a root mean square of 2.68.", "The resistivity times λ is 21.0 × 10⁻¹⁶ Ω m² along b, 23.1 at 6° from a and 38.0 at 6° from the normal to the ab plane, with a harmonic mean of 25.6.", "The mean plasma frequency is 2.11 eV for the majority spin and 1.65 eV for the minority spin, which add in squares. In these sums the two spins have 0.30 and 0.24 states per eV and atom, with root-mean-square velocities of 3.68 and 3.18 × 10⁵ m/s. With one relaxation time, the current's spin polarisation is 24%, in favour of the majority spin.", "The remaining notes are on the crystal's structure and ground state.", "The magnetic order is undecided, since a rougher run with opposed spins, which are slight within the atomic spheres, ended near or below parallel spins and wasn't followed up. DFT often gives a metal weak moments that the real one lacks, so this one's may not be real."]}, "run_times": {"this_property": ["r²SCAN single point with band energies, 8 runs (10 atoms, 384 k-points, spin-polarised): from 27 s (bands at 250 k-points) to 94 s (bands at 320 k-points) on 16 vCPUs, summing to 7.4 min.", "BoltzTraP2, band interpolation and Boltzmann transport, 4 runs (10 atoms): from 4 s (14 bands, 100 irreducible k-points) to 18 s (15 bands, 1,744 irreducible k-points) on 4 vCPUs (AMD EPYC), summing to 34 s.", "Together these used 2.0 vCPU-hours."]}}